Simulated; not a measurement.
{"step": "SiH3Cl* → SiH2Cl* + H*", "covered_by": "CH3*, 14 in the cell, or 10.3 a nm²", "face": "C54-TiSi₂(111)", "about": "Part of a network of reactions for the thermal atomic layer deposition of TiSi2 on itself. The slab was cut from the crystal at rev-vdW-DF2's lattice (a = 4.805, b = 8.267, c = 8.541 Å), and is 6.9 Å thick, with its lowest 42% of atoms held and Si outermost. In rev-vdW-DF2 it had the lowest surface energy of 26 endings of 9 low-index faces that aren't polar, each in its smallest cell, at chemical potentials midway between those of the film's equilibria with its two neighbouring solids. In rev-vdW-DF2's tests of this slab with Cl, CO and an adatom, a finer k-mesh than the energies' moved an energy of adsorption by up to 0.01 eV (1.1%), a wider cell (where the site was the same) by 0.006 eV (0.5%), and more held layers by 0.04 eV (3.5%), where the percentages are of those energies' mean size. The film is taken to be this form of the crystal, though it may grow in another, or be amorphous.", "method": "Plane-wave PAW DFT in our DFT code. rev-vdW-DF2 made the structures and vibrations, from starts that learned potentials proposed, and r²SCAN+rVV10, optB88-vdW and RPBE are single points on those structures. optB88-vdW is close kin to rev-vdW-DF2, so their agreement shows little. RPBE has no dispersion, so it binds large fragments too weakly, to the slab and to each other. A star marks what is adsorbed. Energies are electronic, with no zero-point energy unless they say so. PET-MAD ran with D3 dispersion. The slab is Ti24Si48, with its lowest 30 atoms held, in a cell of 1.36 nm² by 27.5 Å, with a dipole correction. Its k-mesh is 2×2 shifted for structures and 3×3 for energies, which are extrapolated from a Gaussian smearing of 0.2 eV. Each energy had a search for lower electronic states. rev-vdW-DF2's also tested for a magnet, and the other methods have spin only where it found one. In a bond or a structure the slab's atoms are marked (s) and the layer's (l), and z is from the slab's highest atom under the layer alone. Atoms count as bonded within 1.22 times the sum of their covalent radii plus 0.1 Å, and hollows of different stacking aren't told apart. Wavenumbers are with the slab held still, so by the reduced mass the stretch of a bond to one of its atoms is too low, by up to about half where that atom is much the lighter. The layer is held still too, so the stretch of a heavy atom's bond to one of its light atoms can be several times too low. The layer's copies are spectators, and whatever the equation names is added to them. Every structure has that same count, which stay whole on the slab but are arranged anew, and its energy is taken against the layer alone, as its own search arranged it, which needn't be the lowest way. What is added can squeeze the spectators into the rest of a small cell, which can cost more than on a wide face at this coverage. Only a metal atom that is added, bare or in a complex, may bond to spectators, and not if one of its ligands is their like. Any other bond to one counts as another species, and so as another step. Whether such a layer would form, or last at a process's temperature, isn't tested here. Each reactant and product is at its lowest found, in a cell of its own with the whole layer. But SiH3Cl* was sought by landing the free molecule, so a lower form may lie behind a barrier. A path may pass through such a form, and the values still count from the given one.", "the_layer_alone_in_rev-vdW-DF2": {"copies_by_their_bonds": {"C to 1 Si": 9, "C to 1 Si and 1 Ti; H to 1 Ti": 3, "C to 1 Si and 1 Ti": 1, "C to 1 Si and 2 Ti; H to 1 Ti (×2)": 1}, "it_rebuilds_the_face": "It moves atoms of the slab by up to about 1.6 Å."}, "search": "The learned potential PET-MAD began 18 scans and 40 guesses with the bonds half made, tried tops in 64 further arrangements of the spectators, and refined the lowest. DFT tried 1 of its lowest paths, and a lower one may exist. Moves between sites, of the spectators too, are taken to be faster than the step.", "known_errors": ["Against 15 barriers of small molecules on Ru, Rh, Ir and NiAl, derived from measurements (three are those of functionals that match molecular beams, one of them RPBE), the mean absolute error was 0.41 eV (46% of the mean size) in rev-vdW-DF2, 0.50 (55%) in r²SCAN+rVV10, 0.35 (39%) in optB88-vdW and 0.16 (18%) in RPBE. On average rev-vdW-DF2 put the 7 from the gas 0.56 eV (77%) too low, the 5 splittings on the surface 0.29 eV (31%) too low and the 3 recombinations 0.28 eV (22%) too high. In rev-vdW-DF2, 29 differences between them of over 0.2 eV (0.87 on average) were 58% off, and 86% had the right sign. So rev-vdW-DF2 missed our pass mark (0.2 eV and 25%, with differences under 50% off and 85% right in sign). RPBE met it. Trends between faces are barely tested. No measured case had a halogen, a precursor or a large ligand, or was on Mo or a silicide.", "That check is of clean faces. Among spectators only two values were checked, water's binding among O on Ru and CO's barrier to burning among O on Rh (with 0.44 of a layer, against the measured 0.5), and the mean absolute error was 0.18 eV (20% of the mean size) in rev-vdW-DF2, 0.33 (37%) in r²SCAN+rVV10, 0.18 (21%) in optB88-vdW and 0.27 (30%) in RPBE. These are too few for a pass.", "A lower arrangement may exist. A fragment that is no step's reactant has seldom had such a start.", "Of 161 random states and tops on covered faces, a search twice as long from another seed found one lower by over 0.1 eV for 29 (18%), by 1.12 eV at most, and only a higher one for 25. It found one for 1 of the 2 that had none.", "In 14 random cases with no spin in the narrower cells, VASP's r²SCAN+rVV10 gave the saddles' heights over their two ends within 0.008 eV of this program's on average (1.0% of their mean size), and 0.04 eV at worst."], "outcome": "The top is a saddle that was converged on DFT's forces, with a negative curvature along its mode. DFT relaxations from its two sides gave the structures before and after it. Those could stop at 0.05 eV/Å, so either may be a shelf and no true minimum.", "top_above_the_reactants_eV": {"covered": {"r²SCAN+rVV10": 1.96, "optB88-vdW": 2.17, "RPBE": 3.03}}, "top_above_the_free_molecule_eV": {"covered": {"r²SCAN+rVV10": 1.67, "optB88-vdW": 1.79, "RPBE": 3.17, "signs": "agree"}}, "top_above_the_products_eV": {"covered": {"r²SCAN+rVV10": 1.74, "optB88-vdW": 1.65, "RPBE": 2.0}}, "reaction_energy_eV": {"covered": {"r²SCAN+rVV10": 0.22, "optB88-vdW": 0.53, "RPBE": 1.03, "signs": "agree"}, "clean": {"rev-vdW-DF2": -0.57, "r²SCAN+rVV10": -0.57, "optB88-vdW": -0.45, "RPBE": -0.27}}, "rates": {"about": "By transition-state theory, at kT/h over the highest in free energy of the top and the two sides, with no tunnelling, diffusion or count of equivalent paths. Where two fragments meet, a constant is per site, and is to be multiplied by both coverages. The adsorbate's atoms vibrate harmonically on a rigid slab, with imaginary modes and those under 50 cm⁻¹ raised to that, which understates the entropy of what is loosely bound. They leave out the layer's own vibrations and the entropy of its arrangements.", "°C": [200, 300, 400], "forward": {"rev-vdW-DF2_zero_point_change_to_the_top_eV": -0.02, "rev-vdW-DF2_prefactor_over_the_top_at_300_°C_per_s": "3.4e+10", "log10_rate_constant_per_s": {"rev-vdW-DF2": [-9.5, -6.0, -3.6], "r²SCAN+rVV10": [-10.1, -6.6, -4.1], "optB88-vdW": [-12.4, -8.4, -5.6], "RPBE": [-21.6, -16.0, -12.1], "range": [12.1, 10.0, 8.5], "range_without_RPBE": [2.9, 2.4, 2.0]}}, "backward": {"rev-vdW-DF2_zero_point_change_to_the_top_eV": -0.05, "rev-vdW-DF2_prefactor_over_the_top_at_300_°C_per_s": "1.3e+13", "log10_rate_constant_per_s": {"rev-vdW-DF2": [-2.8, 0.0, 2.0], "r²SCAN+rVV10": [-4.9, -1.7, 0.5], "optB88-vdW": [-3.9, -0.9, 1.3], "RPBE": [-7.7, -4.0, -1.4], "range": [4.9, 4.0, 3.4], "range_without_RPBE": [2.1, 1.7, 1.5]}}, "from_the_gas": {"about": "Of an ideal gas that is trapped at every collision, and then either leaves or takes this step, on 15 sites a nm². It assumes a free way to where the path begins, which may be a ready hole in the layer, so the real chance may be orders of magnitude lower.", "collisions_per_site_and_s_at_10_Pa": [9900.0, 9000.0, 8300.0], "log10_chance_per_collision_if_the_way_in_is_free": {"rev-vdW-DF2": [-21.7, -18.6, -16.4], "r²SCAN+rVV10": [-22.3, -19.1, -16.8], "optB88-vdW": [-23.6, -20.1, -17.7], "RPBE": [-38.4, -32.3, -28.1], "range_without_RPBE": [1.5, 1.3]}}}, "in_rev-vdW-DF2": {"apart": {"SiH3Cl*": "it lies clear of the slab", "H*": "H to 1 Si and 1 Ti", "SiH2Cl*": "Si to 1 Si and 1 Ti; H to 1 Ti"}, "along_the_path": {"before": {"eV_against_the_top_on_the_structures_mesh": -0.01, "parting_Si1–H2_Å": 1.75, "bonded": "Si to 2 Si and 1 Ti; H to 1 Ti"}, "top": {"eV_against_the_top_on_the_structures_mesh": 0.0, "parting_Si1–H2_Å": 2.15, "bonded": "Si to 2 Si and 1 Ti; H to 1 Si and 1 Ti"}, "after": {"eV_against_the_top_on_the_structures_mesh": -0.11, "parting_Si1–H2_Å": 3.31, "bonded": "Si to 2 Si and 1 Ti; H to 1 Si and 1 Ti"}}, "at_the_top": {"bonds_to_the_slab_Å": {"Si1–Si(s)": [2.66, 2.76], "Si1–Ti(s)": [2.68], "H2–Si(s)": [1.71], "H2–Ti(s)": [1.78]}, "own_bonds_Å": {"Si1–H3": 1.49, "Si1–H4": 1.49, "Si1–Cl5": 2.18}, "bader_charge_e": -0.84, "bader_charges_e": {"Si1": 1.74, "H2": -0.55, "H3": -0.64, "H4": -0.65, "Cl5": -0.74}, "work_function_eV": {"the_layer_alone": 3.66, "with_it": 4.22}, "wavenumbers_cm-1": "26i 74 124 147 213 247 382 580 778 834 900 981 1629 2123 2167", "to_the_nearest_spectators_Å": ["H4–H(l) 1.86", "H3–H(l) 2.11", "H2–C(l) 2.36"], "structure_Å": "Si1 0.00 0.00 1.03; H2 -2.01 -0.11 0.30; H3 0.04 -1.42 1.49; H4 1.40 0.52 1.11; Cl5 -0.55 0.71 3.02; Ti(s) -1.31 0.26 -1.29; Si(s) 0.74 -1.12 -1.27; Si(s) -0.05 2.27 -0.53; Si(s) -2.91 -1.50 -0.13; H(l) 2.70 1.84 1.04; H(l) 0.88 -2.97 0.33; C(l) -2.88 -1.71 1.80"}}, "notes": ["On the clean face's lowest proposed path DFT found no saddle, as it only falls towards the products, so there is no top to compare.", "In RPBE the reactant lies above the free molecule at this structure, so barriers and rates from that state mean little there."], "doubts": ["Some of these results are doubtful; see the notes after them."], "notes_on_the_results": {"doubts": ["SiH3Cl*, with the layer, moves an atom of the slab by about 1.66 Å, so it doesn't simply lie on the face as that was cut.", "SiH3Cl* on the clean face has a pose 0.24 eV lower in rev-vdW-DF2 that counts as broken, though its Si–H distance is only 1.93 Å, so its energy depends on where a bond is taken to end.", "In rev-vdW-DF2 3 of 5 starts of SiH3Cl* on the clean face didn't stay as they were. The lowest of those became SiH2Cl* + H*, 0.24 eV below the given state, which may be short-lived.", "H*, with the layer, moves an atom of the slab by about 1.65 Å, so it doesn't simply lie on the face as that was cut.", "SiH2Cl*, with the layer, moves an atom of the slab by about 1.92 Å, so it doesn't simply lie on the face as that was cut.", "The top, with the layer, moves an atom of the slab by about 1.53 Å, so it doesn't simply lie on the face as that was cut.", "In rev-vdW-DF2 the minimum just after the top is shallow, and lies about 1.44 eV above the products' own states. The way on from there wasn't followed, so the barrier may be too low."]}, "run_times": ["a search for a fragment's layers with the learned potential PET-MAD (168 atoms): 6,295 s on 16 vCPUs (AMD EPYC).", "anneals by molecular dynamics, and relaxations with a learned potential, and not DFT (128 atoms): 128 s on one shared H100.", "relaxations with a learned potential, and not DFT (128 atoms): 2 s on one shared H100.", "rev-vdW-DF2 relaxation of a slab in our DFT code, 5 runs (128 atoms): 101 to 223 s each on 16 vCPUs (AMD EPYC).", "rev-vdW-DF2 single point on a slab in our DFT code, with a search for lower electronic states, 4 runs (128 to 133 atoms): 39 to 401 s each on 16 vCPUs (AMD EPYC, Intel Xeon).", "a search for a fragment's poses with the learned potential PET-MAD (77 atoms): 206 s on 16 vCPUs (AMD EPYC).", "a search for a step's saddles with the learned potential PET-MAD, 2 runs (77 to 133 atoms): 791 to 2,778 s each on 16 vCPUs (AMD EPYC).", "a search for a fragment's poses among spectators with the learned potential PET-MAD (133 atoms): 1,081 s on 16 vCPUs (AMD EPYC).", "rev-vdW-DF2 search for a saddle and its ends in our DFT code, with the learned potential PET-MAD choosing the steps (133 atoms): 843 s on 16 vCPUs (Intel Xeon).", "r²SCAN+rVV10 single point on a slab in our DFT code, with a search for lower electronic states, 2 runs (128 to 133 atoms): 182 to 388 s each on 16 vCPUs (AMD EPYC, Intel Xeon).", "optB88-vdW single point on a slab in our DFT code, with a search for lower electronic states, 2 runs (128 to 133 atoms): 56 to 114 s each on 16 vCPUs (AMD EPYC, Intel Xeon).", "RPBE single point on a slab in our DFT code, with a search for lower electronic states, 2 runs (128 to 133 atoms): 42 to 43 s each on 16 vCPUs (AMD EPYC).", "rev-vdW-DF2 force constants of an adsorbate by finite differences in our DFT code (133 atoms): 624 s on 16 vCPUs (Intel Xeon)."]}